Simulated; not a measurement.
{"formula": "CuAl5S8", "space_group": "F-43m", "property": "surface energy and band edges", "of": {"face": "(2 1 0)", "terminations": ["S, with Al2S2 (out of Al2S3) at 0.14 Å and Cu at 0.67 Å beneath it as cut", "S (out of Al2S4), with Al at 0.59 Å beneath it as cut"]}, "method": {"name": "r²SCAN on a slab, with HSE06 for the band edges that are marked so", "program": "dft", "known_error": "We haven't tested such a face's values against measurement."}, "notes": ["The cut isn't flat, but goes round some atoms.", "The cut breaks 12.6 Al–S (2.30 to 2.48 Å) and 1.8 Cu–S (2.27 Å) bonds per nm², for the two new faces together.", "The slab's two sides differ, so its energy and stress are their means, and any pair of numbers is in the order of the terminations.", "The slab is bare and stoichiometric. A learned potential (PET-OMat) chose its cut and starting positions, from which r²SCAN relaxed it, with its middle held. A reconstruction may have been missed.", "The remaining notes are on the crystal's structure and ground state.", "r²SCAN puts Cu's and Ag's filled d levels too high, so such a compound's gap is typically 0.6 to 1.1 eV too narrow, and can close."], "caution": "Some of these results are doubtful; see the notes after them.", "structure": {"cell": {"a": 9.956}, "sites": [["Cu", "4a", 0, 0, 0], ["Al", "4c", 0.25, 0.25, 0.25], ["Al", "16e", 0.6317, 0.6317, 0.6317], ["S", "16e", 0.3832, 0.3832, 0.3832], ["S", "16e", 0.8683, 0.8683, 0.8683]], "relaxed_in": "r²SCAN", "starting_structure": "a calculated one from the Materials Project", "slab": {"atoms": 112, "thickness_A": 17.8, "surface_cell": {"a": 9.96, "b": 12.19, "gamma": 114.1}}}, "values": {"mean_surface_energy_J_per_m2": 0.69, "ionisation_energy_eV": null, "electron_affinity_eV": null, "mean_tensile_surface_stress_averaged_over_directions_N_per_m": 0.5, "outer_atoms_move_out_from_slab_middle_A": [{"S": 0.17}, {"S": 0.13}]}, "ground_state": {"method": "r²SCAN", "program": "dft", "energy_above_hull_meV_per_atom": 0, "magnetic_order": "none"}, "notes_on_the_results": {"notes": ["Once relaxed, the slab seems to have an electric field inside, which tilts its levels from one face to the other. So its levels are unreliable, and aren't given as values.", "Relaxing moves Al atoms by up to 1.2 Å, so the values are of a face that has rearranged, and may no longer end as it was cut.", "Another cut of this face, which the learned potential puts about as low or lower, wasn't calculated to the end or failed a check."]}, "run_times": {"this_property": ["The learned potential PET-OMat, first guess at the structure, which DFT may not use (14 atoms): 23 s on 4 vCPUs (AMD EPYC).", "The learned potential PET-OMat, screening and relaxations of candidate slabs, 4 runs (at most 128 atoms): from 57 s (1 face) to 6.2 min (8 faces) on 16 vCPUs, summing to 11 min.", "r²SCAN single point, 20 runs: from 12 s (42 atoms, 9 k-points, cell with vacuum) to 6.9 min (112 atoms, 30 k-points, cell with vacuum) on 16 vCPUs, summing to 42 min.", "r²SCAN single point, 10 runs: from 14 s (14 atoms, 45 k-points) to 6.3 min (14 atoms, 900 k-points) on 4 vCPUs (Intel Xeon), summing to 16 min.", "r²SCAN single point (84 atoms, 6 k-points, cell with vacuum): 4 s on one H100 GPU.", "r²SCAN relaxation in a fixed cell, 5 runs (cell with vacuum): from 39 s (70 atoms, 6 k-points, 5 steps) to 3.9 min (112 atoms, 4 k-points, 8 steps) on 16 vCPUs, summing to 9.9 min.", "r²SCAN relaxation in a fixed cell (42 atoms, 6 k-points, cell with vacuum, 6 steps): 54 s on 4 vCPUs (Intel Xeon 6975P-C).", "r²SCAN single point with band energies, 3 runs (bands at 14 k-points, cell with vacuum): from 66 s (70 atoms, 9 k-points) to 6.7 min (112 atoms, 9 k-points) on 16 vCPUs (Intel Xeon), summing to 12 min.", "r²SCAN single point with band energies, 2 runs (14 atoms, bands at 1 k-point): 6 s (3×3×3 k-mesh) and 10 s (4×4×4 k-mesh) on 4 vCPUs (Intel Xeon).", "HSE06 single point with band energies (14 atoms, 4×4×4 k-mesh, bands at 1 k-point): 21 s on 16 vCPUs (AMD EPYC).", "HSE06 single point, 3 runs (cell with vacuum): from 45 s (42 atoms, 4 k-points) to 4.2 min (70 atoms, 4 k-points) on 16 vCPUs (Intel Xeon), summing to 6.8 min.", "Together these used 23 vCPU-hours and 4 s of an H100.", "These runs were for 7 cuts of its faces together."]}}